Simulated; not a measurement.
{"property": "core-level binding energies and their shifts (XPS)", "surface": "bare wurtzite ZnO(10-10)", "species": "What this step leaves on the surface.", "step": "Dissociative adsorption, on bare wurtzite ZnO(10-10): WF₆ dissociates at its bond to F", "equation": "WF₆ → WF₅* + F*", "notation": "A star marks what is bound to the surface.", "molecules": ["WF₆, tungsten hexafluoride"], "structure_from": "r²SCAN+rVV10 in our DFT code relaxed it, after a search with a learned potential. In that functional the step's energy is -1.94 eV, where a negative one is downhill. That doesn't show that the step occurs, and the product may have lower forms.", "series": ["Core levels after a step on several surfaces: WF₆ dissociates at its bond to F, changing the surface", "Core levels after a step on bare wurtzite ZnO(10-10): WF₆ loses one F after another, the first as it arrives from the gas, changing the number of ligands already lost"], "slab": "The slab was cut from the bulk crystal, with 4 bilayers, of which the lowest 2 are held. Its back is bare and relaxed. Here its cell has 64 Zn, 64 O, W and 6 F in all, on 1.34 nm², which makes 0.75 of the added species per nm².", "definition": "A binding energy is the energy that takes one electron out of that atom's core shell, with the other electrons relaxed and the nuclei held, as in the main line of an X-ray photoelectron spectrum (XPS). It counts from the clean face's vacuum level, with the substrate's own lines held where they are on the clean face, as spectra are aligned in practice. A measured spectrum counts from the sample's Fermi level, and so lies several eV lower, so it's the distances between the lines here, the substrate's included, that compare with one. A shift is this line less the other, so that a positive one is a higher binding energy. Its initial-state part is the change in the depth of the shell's Kohn–Sham level without a hole, and its final-state part is the rest, which is negative where the hole is better screened. Satellites, multiplets and vibrations are left out.", "method": "Plane-wave PAW DFT in VASP 6.6.1, in r²SCAN, HSE06 and PBEsol, all on that one structure, with a cutoff of 450 eV, real-space projectors, Gaussian smearing of 0.05 eV, the Γ point, and the Coulomb kernel cut off across the vacuum. The PAW files are Zn, O, W_sv_GW and F. Each energy is the difference of two self-consistent total energies, with and without the hole (ΔSCF). The hole is spherical and has no spin, and the rest of the core is frozen. The runs have no spin. The electron leaves the slab. Our own classical correction turns the thin slab, with a hole in every cell, into a thick solid with one hole. It treats the hole as a charge in a layered dielectric (after Komsa and Pasquarello, Phys. Rev. Lett. 110, 095505, 2013), whose permittivity is the slab's own answer to a field in r²SCAN. With a hole the bands' fillings are held, with few or no empty bands, so VASP's warnings of too few bands and of their order are expected. The energy is minimised until a step gains under 3 meV, or for at most 16 steps (twice, if those still gain over 30), in PBEsol from the ground state's orbitals, and then in each other functional from the last one's. That aims at the state which grows out of the ground state, though where the hole pulls an empty level down, electrons can drift into it. Charges are Bader's, from critic2, and count the hole's own. They're only a rough guide to a shift, since a hole makes its atom's basin swell, and the border between two atoms of one element moves easily. So a species' gain of Bader electrons overstates what the hole draws from the slab, most of all where its atom is bonded to the surface. A bond here is a distance within about 0.4 Å of the sum of two covalent radii.", "scale": "The calculation gives only differences, so each functional is made to match one measured line of each element, which no shift depends on: W 4f7/2 at 31.4 eV from the Fermi level in tungsten (as given by the X-Ray Data Booklet), with HSE06 made to match r²SCAN on a smaller cell of it; F 1s at 694.31 eV in HF gas (as given by Beach, 1985); Zn 2p3/2 at 1021.8 eV from the Fermi level in zinc (as given by the X-Ray Data Booklet), with HSE06 made to match r²SCAN on ZnMe2 gas instead; O 1s at 539.9 eV in H2O gas (as given by Ozaki et al., 2016). ", "known_errors": "Our lab check was on OH, water and small molecules on oxides, half of them on TiO₂. r²SCAN missed 14 measured shifts between two lines of one element in one sample by 0.30 eV on average, or 11% of their mean size (HSE06 by 0.31 eV and PBEsol by 0.29 eV), and by 1.1 at most, and had the right sign in 14 of the 14 of 0.2 eV or more. It missed 4 distances between lines of unlike elements by 0.34 eV on average, or 0.16% (HSE06 by 0.26 eV and PBEsol by 0.53 eV), and by 0.5 at most. That met our own marks. It had no case like this one, with such a species on this sort of substrate, so these values' errors may be larger. A transition metal's own line in a compound is less sure: r²SCAN missed 6 measured shifts of Ti, Cr, Fe and Co between gases by 0.45 eV on average, or 18% (HSE06 by 0.30 eV). The scale of W and Zn is set in a metallic crystal, and carries over to other materials less well. On such scales r²SCAN's binding energies of gases were off from measurements by -0.1 to +0.1 eV for Sn, -1.2 to -0.3 eV for Ti, -1.1 to -0.3 eV for Cr, +0.3 to +0.4 eV for Fe and +0.2 to +0.9 eV for Co (at most 0.3%), and no other element was tested. A distance between such a line and another element's has that error too, and shifts between like compounds should be surer. On the molecules by which we chose the PAW files, r²SCAN's shifts differed on average from those of all-electron PySCF, whose whole core relaxes, by 0.07 eV for W (1%; 4 molecules; 0.03 eV in the final-state part alone), 0.03 eV for F (3%; 8 molecules; 0.01 eV in the final-state part alone), 0.14 eV for Zn (6%; 3 molecules; 0.29 eV in the final-state part alone) and 0.03 eV for O (2%; 8 molecules; 0.05 eV in the final-state part alone). In tests on a few insulators and semiconductors, a line moved by 0.03 eV on average and 0.16 at most with the holes twice as far apart, at the same coverage (21 holes, in PBEsol); by 0.03 eV on average and 0.10 at most with a thicker slab (9 holes, in PBEsol); by 0.01 eV on average and 0.08 at most with a finer k-mesh (15 holes, in PBEsol); by 0.03 eV on average and 0.13 at most with a cutoff of 600 eV and exact projectors (9 holes, in r²SCAN). Between our thin slabs of one compound, the distance of the substrate's own lines from each other varies by up to about 0.4 eV (0.7 in SrTiO₃). No shift of a surface species from a free molecule was checked against measurements, and such a one also has the error of the face's vacuum level. The lines are for this coverage, and include the field of the species in the other cells. In three PBEsol tests outside metals, a quarter of the coverage moved a line by 0.14 to 0.37 eV, or 14 to 27% of the species' change to the vacuum level. A line also depends on its structure: bonds 0.02 Å shorter moved one molecule's Hf 4f by 0.22 eV.", "substrate": {"about": "Its own lines are of a hole on one atom near the clean slab's middle, which is only 5 Å under its outermost atoms, moved by their initial-state shifts to the mean of that element's atoms there.", "binding_energy_eV": {"Zn 2p3/2": {"r²SCAN": 1026.1, "HSE06": 1026.16, "PBEsol": 1026.03}, "O 1s": {"r²SCAN": 535.47, "HSE06": 535.37, "PBEsol": 535.62}}, "electronic_permittivity_in_the_slab's_middle_in_r²SCAN": 4.6, "change_of_the_vacuum_level_from_the_clean_face's_in_r²SCAN_eV": 0.61}, "lines": [{"line": "W 4f7/2", "atom": "W1", "which_is": "W in F5W, bonded to 5 F, and to O of the surface", "atoms_like_it_with_itself": 1, "bond_lengths_ang": {"F": [1.83, 1.84, 1.87, 1.87, 1.95], "surface O": [1.81]}, "height_over_the_clean_face's_outermost_heavy_atom_ang": 2.0, "doubt": "Its energy was slow to settle, probably as electrons drifted into a level that the hole pulls down. So every functional's value may include some or all of that transfer, and a measured line may be split, or lie higher. The functionals differ by over 1 eV, which is far more than usual.", "binding_energy_eV": {"r²SCAN": 41.82, "HSE06": 42.71, "PBEsol": 41.24}, "shifts": [{"from": "free WF6's W bonded to 6 F", "eV": {"r²SCAN": -4.05, "HSE06": -3.73, "PBEsol": -3.94}, "initial-state_part_in_r²SCAN_eV": -1.23, "final-state_part_in_r²SCAN_eV": -2.82}], "in_r²SCAN": {"bader_charge_without_and_with_the_hole_e": [3.32, 3.05], "species'_gain_of_bader_electrons_with_the_hole": 0.81, "correction_for_the_hole's_images_already_included_eV": 2.4}}, {"line": "F 1s", "atom": "F2", "which_is": "F, bonded to 2 Zn of the surface", "atoms_like_it_with_itself": 1, "bond_lengths_ang": {"surface Zn": [1.9, 2.09]}, "height_over_the_clean_face's_outermost_heavy_atom_ang": 1.4, "binding_energy_eV": {"r²SCAN": 688.97, "HSE06": 688.87, "PBEsol": 688.96}, "shifts": [{"from": "free WF6's F bonded to W", "eV": {"r²SCAN": -4.42, "HSE06": -4.58, "PBEsol": -4.38}, "initial-state_part_in_r²SCAN_eV": -3.07, "final-state_part_in_r²SCAN_eV": -1.35}], "in_r²SCAN": {"bader_charge_without_and_with_the_hole_e": [-0.74, -0.01], "species'_gain_of_bader_electrons_with_the_hole": 0.23, "correction_for_the_hole's_images_already_included_eV": 2.53}}, {"line": "F 1s", "atom": "F3", "which_is": "F in F5W, bonded to W, and to Zn of the surface", "atoms_like_it_with_itself": 1, "bond_lengths_ang": {"W": [1.95], "surface Zn": [2.09]}, "height_over_the_clean_face's_outermost_heavy_atom_ang": 1.7, "doubt": "Its energy was slow to settle, probably as electrons drifted into a level that the hole pulls down. So every functional's value may include some or all of that transfer, and a measured line may be split, or lie higher. ", "binding_energy_eV": {"r²SCAN": 691.19, "HSE06": 691.29, "PBEsol": 691.04}, "shifts": [{"from": "free WF6's F bonded to W", "eV": {"r²SCAN": -2.2, "HSE06": -2.17, "PBEsol": -2.3}, "initial-state_part_in_r²SCAN_eV": -0.88, "final-state_part_in_r²SCAN_eV": -1.32}], "in_r²SCAN": {"bader_charge_without_and_with_the_hole_e": [-0.69, 0.0], "species'_gain_of_bader_electrons_with_the_hole": 0.25, "correction_for_the_hole's_images_already_included_eV": 2.63}}, {"line": "F 1s", "atom": "F4", "which_is": "F in F5W, bonded to W", "atoms_like_it_with_itself": 1, "bond_lengths_ang": {"W": [1.87]}, "height_over_the_clean_face's_outermost_heavy_atom_ang": 3.8, "doubt": "Its energy was slow to settle, probably as electrons drifted into a level that the hole pulls down. So every functional's value may include some or all of that transfer, and a measured line may be split, or lie higher. ", "binding_energy_eV": {"r²SCAN": 690.22, "HSE06": 690.45, "PBEsol": 690.16}, "shifts": [{"from": "free WF6's F bonded to W", "eV": {"r²SCAN": -3.17, "HSE06": -3.0, "PBEsol": -3.18}, "initial-state_part_in_r²SCAN_eV": -1.59, "final-state_part_in_r²SCAN_eV": -1.58}], "in_r²SCAN": {"bader_charge_without_and_with_the_hole_e": [-0.6, 0.05], "species'_gain_of_bader_electrons_with_the_hole": 0.46, "correction_for_the_hole's_images_already_included_eV": 2.83}}, {"line": "F 1s", "atom": "F5", "which_is": "F in F5W, bonded to W", "atoms_like_it_with_itself": 3, "bond_lengths_ang": {"W": [1.83]}, "height_over_the_clean_face's_outermost_heavy_atom_ang": 2.4, "doubt": "Its energy was slow to settle, probably as electrons drifted into a level that the hole pulls down. So every functional's value may include some or all of that transfer, and a measured line may be split, or lie higher. ", "binding_energy_eV": {"r²SCAN": 690.99, "HSE06": 691.19, "PBEsol": 690.91}, "shifts": [{"from": "free WF6's F bonded to W", "eV": {"r²SCAN": -2.4, "HSE06": -2.26, "PBEsol": -2.43}, "initial-state_part_in_r²SCAN_eV": -0.71, "final-state_part_in_r²SCAN_eV": -1.69}], "in_r²SCAN": {"bader_charge_without_and_with_the_hole_e": [-0.56, 0.06], "species'_gain_of_bader_electrons_with_the_hole": 0.35, "range_of_the_like_atoms'_initial-state_shifts_from_this_one_eV": [-0.25, 0.27], "correction_for_the_hole's_images_already_included_eV": 2.68}}, {"line": "Zn 2p3/2", "atom": "Zn6", "which_is": "surface Zn bonded to 3 O, and to F of the species", "atoms_like_it_with_itself": 1, "bond_lengths_ang": {"O": [1.89, 1.95, 2.05], "species F": [2.09]}, "height_over_the_clean_face's_outermost_heavy_atom_ang": 0.0, "binding_energy_eV": {"r²SCAN": 1026.36, "HSE06": 1026.46, "PBEsol": 1026.26}, "shifts": [{"from": "the substrate's own line", "eV": {"r²SCAN": 0.26, "HSE06": 0.3, "PBEsol": 0.23}, "initial-state_part_in_r²SCAN_eV": -0.08, "final-state_part_in_r²SCAN_eV": 0.34}], "in_r²SCAN": {"bader_charge_without_and_with_the_hole_e": [1.32, 1.9], "correction_for_the_hole's_images_already_included_eV": 2.38}}, {"line": "Zn 2p3/2", "atom": "Zn7", "which_is": "surface Zn bonded to 3 O, and to F of the species", "atoms_like_it_with_itself": 2, "bond_lengths_ang": {"O": [1.95, 1.97, 2.12], "species F": [1.9]}, "height_over_the_clean_face's_outermost_heavy_atom_ang": 0.1, "binding_energy_eV": {"r²SCAN": 1026.87, "HSE06": 1027.01, "PBEsol": 1026.74}, "shifts": [{"from": "the substrate's own line", "eV": {"r²SCAN": 0.77, "HSE06": 0.85, "PBEsol": 0.71}, "initial-state_part_in_r²SCAN_eV": 0.4, "final-state_part_in_r²SCAN_eV": 0.37}], "in_r²SCAN": {"bader_charge_without_and_with_the_hole_e": [1.34, 1.92], "range_of_the_like_atoms'_initial-state_shifts_from_this_one_eV": [0.0, 0.22], "correction_for_the_hole's_images_already_included_eV": 2.4}}, {"line": "O 1s", "atom": "O8", "which_is": "surface O bonded to 2 Zn, and to W of the species", "atoms_like_it_with_itself": 1, "bond_lengths_ang": {"Zn": [2.09, 2.1], "species W": [1.81]}, "height_over_the_clean_face's_outermost_heavy_atom_ang": 0.3, "doubt": "Its energy was slow to settle, probably as electrons drifted into a level that the hole pulls down. So every functional's value may include some or all of that transfer, and a measured line may be split, or lie higher. ", "binding_energy_eV": {"r²SCAN": 537.1, "HSE06": 537.25, "PBEsol": 537.06}, "shifts": [{"from": "the substrate's own line", "eV": {"r²SCAN": 1.63, "HSE06": 1.88, "PBEsol": 1.45}, "initial-state_part_in_r²SCAN_eV": 1.43, "final-state_part_in_r²SCAN_eV": 0.2}], "in_r²SCAN": {"bader_charge_without_and_with_the_hole_e": [-1.09, -0.71], "correction_for_the_hole's_images_already_included_eV": 2.58}}, {"line": "O 1s", "atom": "O9", "which_is": "surface O bonded to 4 Zn", "atoms_like_it_with_itself": 1, "bond_lengths_ang": {"Zn": [1.9, 1.96, 1.99, 2.12]}, "height_over_the_clean_face's_outermost_heavy_atom_ang": -0.1, "binding_energy_eV": {"r²SCAN": 535.12, "HSE06": 535.04, "PBEsol": 535.28}, "shifts": [{"from": "the substrate's own line", "eV": {"r²SCAN": -0.35, "HSE06": -0.33, "PBEsol": -0.34}, "initial-state_part_in_r²SCAN_eV": -0.49, "final-state_part_in_r²SCAN_eV": 0.14}], "in_r²SCAN": {"bader_charge_without_and_with_the_hole_e": [-1.26, -0.79], "correction_for_the_hole's_images_already_included_eV": 2.38}}], "agreement_of_the_functionals": {"shifts_whose_sign_they_agree_on": 9, "shifts_whose_sign_they_disagree_on": 0, "their_mean_span": "0.18 eV, or 9% of the shifts' mean size"}, "clean_face's_top_atoms'_binding_energies_in_r²SCAN_eV": ["O bonded to 3 Zn, 0.0 Å deep: 534.74", "Zn bonded to 3 O, 0.3 Å deep: 1026.92", "Zn bonded to 4 O, 0.8 Å deep: 1025.75", "O bonded to 4 Zn, 1.0 Å deep: 535.83"], "structure": {"about": "In Å, with z along the outward normal. The atoms with lines are numbered, and the rest of the species and the slab's nearest atoms follow.", "cell_ang": [[12.903, 0.0, 0.0], [0.0, 10.392, 0.0], [0.0, 0.0, 24.0]], "atoms": ["W1 0.00 0.00 0.00", "F2 1.65 -3.01 -0.66", "F3 0.63 1.81 -0.37", "F4 -0.19 0.53 1.79", "F5 1.74 -0.38 0.40", "Zn6 3.18 -2.67 -2.04", "Zn7 0.36 -3.62 -1.91", "O8 0.17 -0.39 -1.76", "O9 0.24 4.66 -2.14", "F -0.74 -1.63 0.41", "F -1.66 0.82 -0.25", "O 3.37 -0.79 -2.06", "Zn 0.26 2.77 -2.19", "O 1.85 -3.49 -3.19", "O -1.32 -3.38 -2.87", "Zn -1.50 5.00 -2.97", "Zn 1.98 4.96 -3.06", "O 4.91 -3.38 -2.86", "Zn -1.50 -0.06 -2.98", "Zn 1.87 -0.13 -2.96", "O -2.99 -0.79 -2.10", "O 1.76 1.83 -3.03", "O -1.32 1.89 -2.98", "Zn -3.01 2.56 -2.31", "Zn 5.02 -0.26 -2.84", "O -1.42 4.42 -4.86", "Zn 1.81 -2.74 -4.94", "O 1.83 4.34 -4.92", "O 3.43 4.31 -2.04", "O -3.03 4.39 -2.04", "Zn 4.99 -2.80 -4.80", "Zn 5.02 5.04 -2.81", "O -1.39 -0.80 -4.78", "Zn 6.60 -2.66 -2.34", "Zn -1.36 -2.78 -4.80"]}, "run_times": ["the ground state of a slab in VASP, in PBEsol and then r²SCAN and then HSE06, with its answer to a field (135 atoms): 3,201 s on 16 vCPUs (Intel Xeon).", "a core hole of a slab in VASP, in PBEsol and then r²SCAN and then HSE06, 9 runs (135 atoms): 2,870 to 5,171 s each on 16 vCPUs (AMD EPYC, Intel Xeon)."]}